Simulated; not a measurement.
{"series": "the step X–H → bare X + H in a nearby bond, in a cell of charge +1 (X is the site's own atom), at the dangling bonds in a stack of nitrided SiO₂ on the polar faces of 4H-SiC", "what_changes": "the site", "about": "These values are gathered from the members' own records, and the series may have further members that aren't given here. A pair of members is compared in the methods that have both. The methods disagree on it if two put it in opposite orders, each by more than any stated margin, and it's otherwise too close to tell if one is within that margin. Signs are counted likewise. A percentage is null where the mean size is within the margin. Agreement between methods doesn't show that they're right.", "quantities": [{"quantity": "the reverse barrier, in eV", "methods_and_checks": ["Plane-wave PAW DFT, with waves that fade out about a cutoff of 510 eV and end at 561, the one k-point (¼, ¼, ¼) and 0.01 eV of Gaussian smearing. A learned potential proposed each route, and r²SCAN and HSE06 each relaxed its ends and its elastic band, unless a member's note says otherwise. The other hybrids are single points on HSE06's path, and the other functionals on r²SCAN's. Each member has its own lowest route, so the partner atoms can differ, as well as what the series changes. A route has a start and an end. Each is this route's own local minimum, with the reactants or the products side by side, and their lowest form can lie well under it. Against 10 measured activation energies of H₂'s reaction with dangling bonds and of the H's loss, with zero-point terms, HSE06 was 0.35 eV off on average (16% of their size). That missed our marks, but beat predicting no change between like cases. The others' mean misses were: HISS 0.36 eV (17%), r²SCAN 0.39 eV (18%). At the Si and Ge of a channel, its barriers counted from H₂ in the gas were on average 0.33 eV too low (21%), and its energies to free an H atom 0.48 eV too high (18%). Some of the measured barriers count from H₂ dissolved in the oxide, which could move that first error by 0.1 eV (6%) either way. Those are all in Si, SiGe, SiC or SiO₂, and no other material's, passivant's or step's energy was checked."], "members": [{"member": "a dangling bond on C, backed by three Si (a C adatom over a second-layer C), at H182, 0.5 Å into the amorphous SiO₂ from interface 1, the Si face, (0001), of 4H-SiC under nitrided SiO₂", "note": "In HSE06 and r²SCAN H284 ends on C151 alone, and not midway in a bond. In HSE06 and r²SCAN the program warned that an end may lie above its minimum, which would make the barrier from it too low. In HSE06 the path passes a well of at least 0.78 eV, so it is more than one step, and only one of its tops was climbed. In HSE06 the path dips at least 0.78 eV under its end on that side of the top, so the barrier from that dip is higher. In r²SCAN the path passes a well of at least 0.75 eV, so it is more than one step, and only one of its tops was climbed. In r²SCAN the path dips at least 0.75 eV under its end on that side of the top, so the barrier from that dip is higher.", "HSE06": 0.47, "HISS": 0.58, "r²SCAN": 0.43}, {"member": "a dangling bond on Si, backed by three C, at H183, 0.7 Å into the 4H-SiC from interface 1, the Si face, (0001), of 4H-SiC under nitrided SiO₂", "HSE06": 0.08, "HISS": 0.06, "r²SCAN": 0.11}], "agreement": {"margin": 0.05, "all methods": {"on_each_member's_sign": {"agree": 2, "disagree": 0}, "on_each_pair's_order": {"agree": 1, "disagree": 0}}, "HISS against HSE06": {"on_each_member's_sign": {"agree": 2, "disagree": 0}, "on_each_pair's_order": {"agree": 1, "disagree": 0}, "mean_difference": 0.045, "mean_absolute_difference_as_percent_of_the_mean_size": 23.6, "mean_absolute_difference_in_changes_between_members_as_percent_of_their_mean_size": 33.3}, "r²SCAN against HSE06": {"on_each_member's_sign": {"agree": 2, "disagree": 0}, "on_each_pair's_order": {"agree": 1, "disagree": 0}, "mean_difference": -0.005, "mean_absolute_difference_as_percent_of_the_mean_size": 12.7, "mean_absolute_difference_in_changes_between_members_as_percent_of_their_mean_size": 17.9}}}, {"quantity": "the top's height over the separated reactants, with the site neutral, any molecule in the gas and any carrier at the band edge of 4H-SiC, in eV", "methods_and_checks": ["Plane-wave PAW DFT, with waves that fade out about a cutoff of 510 eV and end at 561, the one k-point (¼, ¼, ¼) and 0.01 eV of Gaussian smearing. A learned potential proposed each route, and r²SCAN and HSE06 each relaxed its ends and its elastic band, unless a member's note says otherwise. The other hybrids are single points on HSE06's path, and the other functionals on r²SCAN's. Each member has its own lowest route, so the partner atoms can differ, as well as what the series changes. A route has a start and an end. Each is this route's own local minimum, with the reactants or the products side by side, and their lowest form can lie well under it. Against 10 measured activation energies of H₂'s reaction with dangling bonds and of the H's loss, with zero-point terms, HSE06 was 0.35 eV off on average (16% of their size). That missed our marks, but beat predicting no change between like cases. The others' mean misses were: HISS 0.36 eV (17%), r²SCAN 0.39 eV (18%). At the Si and Ge of a channel, its barriers counted from H₂ in the gas were on average 0.33 eV too low (21%), and its energies to free an H atom 0.48 eV too high (18%). Some of the measured barriers count from H₂ dissolved in the oxide, which could move that first error by 0.1 eV (6%) either way. Those are all in Si, SiGe, SiC or SiO₂, and no other material's, passivant's or step's energy was checked."], "members": [{"member": "a dangling bond on C, backed by three Si (a C adatom over a second-layer C), at H182, 0.5 Å into the amorphous SiO₂ from interface 1, the Si face, (0001), of 4H-SiC under nitrided SiO₂", "note": "In HSE06 and r²SCAN H284 ends on C151 alone, and not midway in a bond. In HSE06 and r²SCAN the program warned that an end may lie above its minimum, which would make the barrier from it too low. In HSE06 the path passes a well of at least 0.78 eV, so it is more than one step, and only one of its tops was climbed. In HSE06 the path dips at least 0.78 eV under its end on that side of the top, so the barrier from that dip is higher. In r²SCAN the path passes a well of at least 0.75 eV, so it is more than one step, and only one of its tops was climbed. In r²SCAN the path dips at least 0.75 eV under its end on that side of the top, so the barrier from that dip is higher."}, {"member": "a dangling bond on Si, backed by three C, at H183, 0.7 Å into the 4H-SiC from interface 1, the Si face, (0001), of 4H-SiC under nitrided SiO₂", "HSE06": 2.42, "HISS": 2.24, "r²SCAN": 2.84}]}]}